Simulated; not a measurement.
{"formula": "Zr6CCl14", "space_group": "Cmce", "property": "electric field gradients and quadrupole couplings", "method": {"name": "r²SCAN", "program": "dft", "known_error": "In our tests on 74 crystals, 83 quadrupole couplings of various elements lay typically 10% from the measured ones, and within 25% four times in five, though small ones can be far off."}, "notes": ["The gradients are for atoms at rest. Vzz is the tensor's principal value of largest size. A coupling is the size of eQVzz/h, for the isotope's tabulated quadrupole moment Q (Stone, IAEA, INDC(NDS)-0833, 2021). A site's number counts its element's sites in the structure's order.", "The remaining notes are on the crystal's structure and ground state.", "The gap of a halide in r²SCAN is typically 25 to 35% too narrow, by our tests."], "caution": "Some of these results are doubtful; see the notes after them.", "structure": {"cell": {"a": 14.171, "b": 12.741, "c": 11.577}, "sites": [["Zr", "8f", 0, 0.1466, 0.106], ["Zr", "16g", 0.1157, 0.0696, 0.8829], ["C", "4a", 0, 0, 0], ["Cl", "8d", 0.2504, 0, 0], ["Cl", "8e", 0.25, 0.3493, 0.25], ["Cl", "8f", 0, 0.1579, 0.7376], ["Cl", "16g", 0.1237, 0.0883, 0.2486], ["Cl", "16g", 0.1243, 0.242, 0.991]], "relaxed_in": "r²SCAN", "starting_structure": "a measured one from the Crystallography Open Database"}, "values": {"sites": {"Zr1": {"Vzz_1e21_V_per_m2": -0.38, "asymmetry": 0.45, "isotope": "91Zr", "quadrupole_coupling_size_MHz": 1.62, "highest_NQR_line_MHz": 0.469}, "Zr2": {"Vzz_1e21_V_per_m2": -7.19, "asymmetry": 0.52, "isotope": "91Zr", "quadrupole_coupling_size_MHz": 30.6, "highest_NQR_line_MHz": 8.76}, "C": {"Vzz_1e21_V_per_m2": -0.5, "asymmetry": 0.12}, "Cl1": {"Vzz_1e21_V_per_m2": -5.61, "asymmetry": 0.29, "Vzz_axis": "at 90° to its shortest bond (to Zr)", "isotope": "35Cl", "quadrupole_coupling_size_MHz": 11.1, "highest_NQR_line_MHz": 5.61}, "Cl2": {"Vzz_1e21_V_per_m2": 10.5, "asymmetry": 0.35, "Vzz_axis": "at 23° to its shortest bond (to Zr)", "isotope": "35Cl", "quadrupole_coupling_size_MHz": 20.7, "highest_NQR_line_MHz": 10.6}, "Cl3": {"Vzz_1e21_V_per_m2": 7.64, "asymmetry": 0.9, "Vzz_axis": "at 40° to its shortest bond (to Zr)", "isotope": "35Cl", "quadrupole_coupling_size_MHz": 15.1, "highest_NQR_line_MHz": 8.49}, "Cl4": {"Vzz_1e21_V_per_m2": -5.5, "asymmetry": 0.1, "Vzz_axis": "at 89° to its shortest bond (to Zr)", "isotope": "35Cl", "quadrupole_coupling_size_MHz": 10.9, "highest_NQR_line_MHz": 5.44}, "Cl5": {"Vzz_1e21_V_per_m2": -5.56, "asymmetry": 0.11, "Vzz_axis": "at 89° to its shortest bond (to Zr)", "isotope": "35Cl", "quadrupole_coupling_size_MHz": 11.0, "highest_NQR_line_MHz": 5.5}}}, "ground_state": {"method": "r²SCAN", "program": "dft", "energy_above_hull_meV_per_atom": 0, "magnetic_order": "none"}, "notes_on_the_results": {"notes": ["By Löwdin's projections, Cl1's p orbital along the axis of Vzz holds 1.85 electrons, and the two across it 1.74 each on average; Cl2's p orbital along the axis of Vzz holds 1.72 electrons, and the two across it 1.90 each on average; Cl3's p orbital along the axis of Vzz holds 1.74 electrons, and the two across it 1.84 each on average. These counts move charge from anions to cations, so they compare only between sites with like neighbours, and to about 0.03 electron. In our tests an imbalance of under 0.2 electron followed the gradient poorly.", "Where the asymmetry is near 1, Vzz's sign and axis say little."]}, "run_times": {"this_property": ["r²SCAN single point with electric field gradients (42 atoms, 36 k-points): 19 s on 16 vCPUs (AMD EPYC).", "r²SCAN single point (42 atoms, 36 k-points): 59 s on 16 vCPUs (AMD EPYC).", "Together these used 21 vCPU-minutes."]}}